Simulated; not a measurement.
{"formula": "C12H24CaCl2N6O7", "space_group": "C2", "property": "spin–orbit splittings at the band edges", "method": {"name": "r²SCAN with spin–orbit coupling", "program": "dft", "known_error": "In our tests on 11 semiconductors with no atom heavier than tellurium, r²SCAN's split-off energies were typically 5% under the measured ones (in Carrier and Wei, arXiv:cond-mat/0403409), while its gaps are usually too narrow, and its spin splittings have had only one test against measurement (Sakano et al., arXiv:1205.3005)."}, "notes": ["The bands, and so the gap, were made self-consistent with spin–orbit coupling, with no atom moved.", "Coordinates of k are in the reciprocal axes of the conventional cell.", "The remaining notes are on the crystal's structure and ground state.", "The gap in r²SCAN+rVV10 is typically 20 to 30% too narrow, by our tests."], "structure": {"cell": {"a": 20.561, "b": 5.013, "c": 10.651, "beta": 115.81}, "sites": [["Ca", "2a", 0, 0.0121, 0], ["C", "4c", 0.0766, 0.517, 0.9199], ["C", "4c", 0.1001, 0.3854, 0.8168], ["C", "4c", 0.1806, 0.3201, 0.8939], ["C", "4c", 0.2122, 0.1959, 0.8061], ["C", "4c", 0.2255, 0.9084, 0.6684], ["C", "4c", 0.2278, 0.7715, 0.21], ["O", "2b", 0, 0.9851, 0.5], ["O", "4c", 0.064, 0.763, 0.9063], ["O", "4c", 0.0743, 0.3689, 0.0126], ["O", "4c", 0.0872, 0.9511, 0.2351], ["N", "4c", 0.0858, 0.5665, 0.6979], ["N", "4c", 0.1836, 0.9678, 0.7298], ["N", "4c", 0.2205, 0.5866, 0.2977], ["H", "4c", 0.0324, 0.1024, 0.4816], ["H", "4c", 0.0339, 0.6364, 0.6564], ["H", "4c", 0.0692, 0.2021, 0.7764], ["H", "4c", 0.0779, 0.8033, 0.2846], ["H", "4c", 0.0941, 0.1069, 0.2951], ["H", "4c", 0.0928, 0.4735, 0.6183], ["H", "4c", 0.1208, 0.7352, 0.7238], ["H", "4c", 0.1793, 0.5769, 0.3261], ["H", "4c", 0.1856, 0.1873, 0.9791], ["H", "4c", 0.1898, 0.9322, 0.1671], ["H", "4c", 0.2101, 0.5024, 0.9412], ["H", "4c", 0.2182, 0.7405, 0.6002], ["Cl", "4c", 0.0919, 0.4408, 0.4113]], "relaxed_in": "r²SCAN+rVV10", "starting_structure": "a measured one from the Crystallography Open Database"}, "values": {"r²SCAN_gap_without_the_coupling_eV": 4.94, "r²SCAN_gap_with_the_coupling_eV": 4.94, "valence_top_at": "zone-boundary point k = (0.5, 0.5, 0)", "conduction_bottom_at": "near k = (0.5, 0, −0.12)", "valence_spin_splitting_meV": 0, "valence_spin_splitting_coefficient_α_eV_Å": "under 0.05", "conduction_spin_splitting_meV": 0}, "ground_state": {"method": "r²SCAN+rVV10", "program": "dft", "energy_above_hull_meV_per_atom": 126, "magnetic_order": "none"}, "notes_on_the_results": {"notes": ["Without the coupling, neither edge is a threefold level that lies clear of the other bands, so no split-off energy is given.", "Spins at the valence edge: the band's two branches lie within 1 meV of each other. Near the zone-boundary point k = (0.5, 0.5, 0) they have no splitting that is linear in k, or one with a coefficient under 0.05 eV Å.", "Spins at the conduction edge: the band's two branches lie within 1 meV of each other. The edge lies 0.153 Å⁻¹ from Γ, where time reversal makes them meet, and 16 meV lower than the band there. That is more than the splitting, so the edge has been moved by something else, and no linear coefficient describes it."]}, "run_times": {"this_property": ["r²SCAN single point, 2 runs (52 atoms): 10 s (24 k-points) and 26 s (80 k-points) on 16 vCPUs (AMD EPYC).", "r²SCAN single point with band energies, 3 runs (52 atoms, 24 k-points): from 23 s (bands at 30 k-points) to 40 s (bands at 58 k-points) on 16 vCPUs (AMD EPYC), summing to 97 s.", "r²SCAN+SOC single point with band energies (52 atoms, 24 k-points, with a search for the band edges over many further k-points): 1.9 min on 16 vCPUs (AMD EPYC).", "Together these used 67 vCPU-minutes."]}}